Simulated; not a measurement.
{"formula": "NbVInC", "space_group": "P-3m1", "property": "relaxed structure and formation energy", "method": {"name": "r²SCAN", "program": "dft", "known_error": "On magnetic metals in our tests, it missed measured formation enthalpies by 0.08 eV per atom and volumes by 2% on average. Its competing phases and elements may have used any of our builds. Put on one zero, their energies agreed within 0.13 meV per atom in nine of ten, but about one magnetic run in fifty ended in another state."}, "notes": ["A learned potential took the relaxation's first steps, and DFT finished it. No distortion of lower symmetry was looked for, except any that an order of spins or orbitals brings, so the crystal may be unstable against one.", "The hull is built from a list of measured and predicted phases of these elements, in the same method. Most of those were relaxed by a learned potential and then loosely by DFT, which in a few left the potential's cell as it was.", "In our tests the cohesive energies of 22 transition metals missed by 0.4 eV per atom on average, and a compound carries its elements' errors in proportion.", "The states at the Fermi level are averaged over about 0.1 eV.", "A label such as C1 counts that element's sites, in the structure's order.", "Our list of phases has no other structure of this formula, so none was compared."], "caution": "Some of these results are doubtful; see the notes after them.", "values": {"formation_energy_eV_per_atom": -0.464, "energy_above_hull_meV_per_atom": 17, "cohesive_energy_eV_per_atom": 5.74, "band_gap_eV": 0.0, "states_at_fermi_level_per_eV_per_atom": 0.58, "unenhanced_sommerfeld_coefficient_mJ_per_K2_per_mol_of_atoms": 1.37, "density_g_per_cm3": 7.67, "volume_Å3_per_atom": 14.65, "magnetic_order": "antiferromagnetic", "kind_of_order_is_decided_in_this_method": false, "net_moment_μB_per_formula_unit": 0.0, "dimensions_of_bonding": 3, "is_polar": false, "nearest_neighbours_Å": {"V–C": 2.05, "Nb–C": 2.18, "V–In": 2.92}, "neighbours": {"Nb": "3 C at 2.18 Å, 9 Nb (3 at 3.03 and 6 at 3.12 Å) and 3 In at 3.04 Å", "V": "3 C at 2.05 Å, 9 V (3 at 2.65 and 6 at 3.12 Å) and 3 In at 2.92 Å", "In": "3 V at 2.92 Å, 3 Nb at 3.04 Å and 6 In at 3.12 Å [anticuboctahedron]", "C1": "6 Nb at 2.18 Å [CNb₆ octahedron]", "C2": "6 V at 2.05 Å [CV₆ octahedron, angles 81 to 99°]"}, "lowest_mixture_of_other_formulas": [{"formula": "Nb2InC", "space_group": "P6_3/mmc", "share_of_atoms": 0.5, "formation_energy_eV_per_atom": -0.525, "structure_is_from": "the Materials Project"}, {"formula": "V2InC", "space_group": "P6_3/mmc", "share_of_atoms": 0.5, "formation_energy_eV_per_atom": -0.438, "structure_is_from": "the Materials Project"}], "energy_above_that_mixture_meV_per_atom": 17}, "structure": {"cell": {"a": 3.121, "c": 13.888}, "sites": [["Nb", "2d", "1/3", "2/3", 0.0879], ["V", "2d", "1/3", "2/3", 0.4299], ["In", "2d", "1/3", "2/3", 0.736], ["C", "1a", 0, 0, 0], ["C", "1b", 0, 0, 0.5]], "relaxed_in": "r²SCAN", "before_relaxation": {"source": "a calculated one, made by putting other elements into a structure from the Materials Project or the Crystallography Open Database and relaxing it with the learned potential PET-OMat", "space_group": "P-3m1", "cell": {"a": 3.133, "c": 13.992}, "sites": [["Nb", "2d", "1/3", "2/3", 0.0878], ["V", "2d", "1/3", "2/3", 0.4289], ["In", "2d", "1/3", "2/3", 0.7361], ["C", "1a", 0, 0, 0], ["C", "1b", 0, 0, 0.5]]}}, "notes_on_the_results": {"notes": ["Through its 3 C, Nb shares edges with 3 Nb, and corners with 9 Nb (Nb–C–Nb 92 to 180°). Through its 3 C, V shares edges with 3 V, and corners with 9 V (V–C–V 99 to 180°). That count leaves out In.", "The formation energy is relative to bcc Nb, bcc V, tetragonal In and graphite.", "The magnetic order is undecided, since the lowest states are too close to rank with confidence. DFT often gives a metal weak moments that the real one lacks, so this one's may not be real."]}, "run_times": {"relaxation_and_ground_state": ["r²SCAN single point, 15 runs: from 6 s (8 atoms, 288 k-points, light settings) to 87 s (16 atoms, 486 k-points, spin-polarised) on 4 vCPUs, summing to 7.8 min.", "r²SCAN single point, 3 runs (spin-polarised): from 9 s (8 atoms, 972 k-points) to 15 s (16 atoms, 144 k-points, light settings) on 16 vCPUs (AMD EPYC), summing to 35 s.", "r²SCAN relaxation, 3 runs (5 steps): from 17 s (8 atoms, 432 k-points, spin-polarised) to 53 s (16 atoms, 486 k-points) on 4 vCPUs, summing to 88 s.", "r²SCAN relaxation, 2 runs (8 atoms, 972 k-points, spin-polarised, 6 steps): 5 s each on one H100 GPU.", "r²SCAN relaxation (16 atoms, 486 k-points, spin-polarised, 5 steps): 46 s on 16 vCPUs (Intel Xeon).", "r²SCAN single point with band energies (16 atoms, 486 k-points, bands at 102 k-points, spin-polarised): 23 s on 16 vCPUs (Intel Xeon).", "Together these used 65 vCPU-minutes and 10 s of an H100."]}}